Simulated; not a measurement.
{"formula": "Zr2Ni2InSb", "space_group": "I-42d", "property": "electric field gradients and quadrupole couplings", "method": {"name": "r²SCAN", "program": "our DFT code", "known_error": "In our tests on 74 crystals, 83 quadrupole couplings of various elements lay typically 10% from the measured ones, and within 25% four times in five, though small ones can be far off."}, "notes": ["The gradients are for atoms at rest. Vzz is the tensor's principal value of largest size. A coupling is the size of eQVzz/h, for the isotope's tabulated quadrupole moment Q (Stone, IAEA, INDC(NDS)-0833, 2021).", "Spin–orbit coupling is left out, which can move the gradients at and beside In and Sb. In our tests it moved some heavy elements' by next to nothing, and Bi's in Bi₂Se₃ by over half.", "The gradient at Ni is less sure than the known error says. In our repeats of gradients over 0.3 × 10²¹ V/m² that passed our other checks, our DFT code's and VASP's sizes differed by over a quarter at 17 of 48 sites of Ni and 12 of 44 of Ir, against 4% of all others.", "The remaining notes are on the crystal's structure and ground state.", "In an intermetallic compound, boride, carbide or silicide of a transition metal, the gap in r²SCAN can be too wide as well as too narrow."], "caution": "Some of these results are doubtful; see the notes after them.", "structure": {"cell": {"a": 6.107, "c": 12.239}, "sites": [["Zr", "8c", 0, 0, 0.2459], ["Ni", "8d", 0.2598, 0.25, 0.125], ["In", "4a", 0, 0, 0], ["Sb", "4b", 0, 0, 0.5]], "relaxed_in": "r²SCAN", "starting_structure": "a calculated one from the Open Quantum Materials Database"}, "values": {"sites": {"Zr": {"Vzz_1e21_V_per_m2": -2.39, "asymmetry": 0.93, "isotope": "91Zr", "quadrupole_coupling_size_MHz": 10.2, "highest_NQR_line_MHz": 2.72}, "Ni": {"Vzz_1e21_V_per_m2": 2.13, "asymmetry": 0.96, "isotope": "61Ni", "quadrupole_coupling_size_MHz": 8.33, "highest_NQR_line_MHz": 4.77}, "In": {"Vzz_1e21_V_per_m2": -0.8, "asymmetry": 0.0, "isotope": "115In", "quadrupole_coupling_size_MHz": 14.8, "highest_NQR_line_MHz": 2.47}, "Sb": {"Vzz_1e21_V_per_m2": 2.14, "asymmetry": 0.0, "Vzz_axis": "along c", "isotope": "121Sb", "quadrupole_coupling_size_MHz": 28.1, "highest_NQR_line_MHz": 8.42}}}, "ground_state": {"method": "r²SCAN", "program": "our DFT code", "energy_above_hull_meV_per_atom": 0, "magnetic_order": "none"}, "notes_on_the_results": {"notes": ["By Löwdin's projections, Sb's p orbital along the axis of Vzz holds 1.26 electrons, and the two across it 1.26 each on average. These counts move charge from anions to cations, so they compare only between sites with like neighbours, and to about 0.03 electron. In our tests an imbalance of under 0.2 electron followed the gradient poorly.", "Where the asymmetry is near 1, Vzz's sign and axis say little."]}, "run_times": {"this_property": ["Our DFT code, r²SCAN single point with electric field gradients (12 atoms, 200 k-points): 26 s on 4 vCPUs (AMD EPYC).", "Our DFT code, r²SCAN single point (12 atoms, 200 k-points): 52 s on 4 vCPUs (AMD EPYC).", "Together these used 5.2 vCPU-minutes."]}}